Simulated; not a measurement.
{"material": "Fm-3m CaF₂(111) on P6₃/mmc Ti(0001)", "what": "A dielectric film's permittivity, and the inverse capacitance of its ideal interface, calculated in r²SCAN+rVV10", "check_against_measurements": "The interface capacitance from this method failed its check against measurements, so it is only an ideal, abrupt interface's and shouldn't be taken for a real device's. On six measured capacitors it did worse than guessing, being about 60 m²/F too low for two of amorphous Al₂O₃, for which sapphire stood in, and from 7 too low to 9 too high for the others. The permittivities were far better than guessing, but also missed the bars that were set beforehand: the static one through a few crystals with soft modes, and the electronic one narrowly.", "cell": {"method": "Both lattices are from r²SCAN+rVV10 in VASP, and the electrode is strained to fit the film. This is the pair's smallest fit, whose faces needn't be those that would grow. The learned potential PET-MAD, with D3's dispersion, relaxed 32 placings and chose the endings and how the two lie. r²SCAN+rVV10 in our DFT code then relaxed the stack to 0.01 eV/Å, within any symmetry that it nearly had, and with the electrode's last 3 Å held where that potential left it. The DFT runs have no spin. It wasn't searched for unstable modes, and nothing tests whether the two would react.", "film": {"bulk_lattice_lengths_A": [5.427, 5.427, 5.427], "atoms": 84, "thickness_between_outer_atoms_A": 20.9, "plane_at_the_interface_before_relaxing": "4 F"}, "electrode": {"bulk_lattice_lengths_A": [2.93, 2.93, 4.638], "atoms": 35, "thickness_between_outer_atoms_A": 9.5, "plane_at_the_interface_before_relaxing": "7 Ti", "strain_in_the_plane": "−1.0% and −1.0%"}, "shortest_distance_across": "2.12 Å, from the electrode's Ti to the film's F"}, "definitions": "The permittivity is along the film's normal. For a film of thickness t, 1/C per area is t/(ε ε₀) plus this one interface's inverse capacitance, and a capacitor's other interface adds its own. t counts from where the film would begin if all its atoms had the density of its middle, and each Å by which that plane is moved into the film adds 11.29/ε m²/F. A negative value only means that the film acts thinner than t. The added oxide thickness is the same quantity in Å of SiO₂. The electrode's imperfect screening is included. A small part of that, the Fermi level's rise within its bands, was worked out from its levels outside the program. Here t counts from 1.20 Å above the electrode's highest atom. Our DFT code's own output counts t from the input's dielectric_boundary, midway between the two sides, and lacks that small part, so it prints another value.", "with_relaxed_ions": {"method": "r²SCAN+rVV10, on 4×4 k-points with 0.15 eV of Gaussian smearing. A charged sheet over the film draws in 3×10¹² electrons per cm², and the values come from a straight line through the potential's change in the film. The ions relax in its field, at 0 K, with the film free along its normal and in shear but clamped in its plane. Constant forces cancel those that the first relaxation left.", "program": "Our DFT code (PAW, 500 eV)", "known_error": "The permittivity was a median of 4% from measurements at room temperature, on 39 crystals, but four of the five measured above 30 came out 18 to 110% too high. The inverse capacitance failed its check, and in trials on about 40 stacks a thicker film, a tighter relaxation or an electrode's finer k-mesh moved it by up to 0.8 m²/F, but for one that then fell into another structure.", "errors_from_the_lines_bend_and_any_leak_alone": {"permittivity": 0.0005, "inverse_capacitance_m2_per_F": 0.001}, "static_permittivity": 6.9, "inverse_interface_capacitance_m2_per_F": -3.7, "added_oxide_thickness_A": -1.3}, "with_frozen_ions": {"method": "r²SCAN+rVV10, on 4×4 k-points with 0.15 eV of Gaussian smearing. A charged sheet over the film draws in 3×10¹² electrons per cm², and the values come from a straight line through the potential's change in the film. The ions are frozen.", "program": "Our DFT code (PAW, 500 eV)", "known_error": "The permittivity was 5% too high on average, against 36 measured crystals. This inverse capacitance wasn't compared with measurements. A k-mesh twice as fine moved it by up to 0.3 m²/F on ten electrodes. VASP repeated it within 0.5 on five of the six stacks that had a value in both codes.", "errors_from_the_lines_bend_and_any_leak_alone": {"permittivity": 0.003, "inverse_capacitance_m2_per_F": 0.07}, "electronic_permittivity": 2.21, "inverse_interface_capacitance_m2_per_F": -2.5, "added_oxide_thickness_A": -0.9}, "bulk_crystal": {"method": "The dielectric response of the film's bulk crystal in r²SCAN+rVV10, along the film's normal, at 0 K and in a fixed cell", "program": "our DFT code", "known_error": "Against measurements, the electronic value was 5% too high on average (41 crystals). The static one was a median of 5% off (43), but up to 60% too high where a mode is soft, and over three times too high in rutile.", "pressure_at_this_lattice_GPa": -0.5, "static_permittivity": 7.05, "electronic_permittivity": 2.2}, "structure": {"about": "As relaxed above. The first 84 atoms are the film's.", "cell_in_the_plane_A": [[7.675, 0.0], [-3.837, 6.647]], "symbols": "F Ca F F Ca F F Ca F F Ca F F Ca F F Ca F F Ca F F Ca F F Ca F F Ca F F Ca F F Ca F F Ca F F Ca F F Ca F F Ca F F Ca F F Ca F F Ca F F Ca F F Ca F F Ca F F Ca F F Ca F F Ca F F Ca F F Ca F F Ca F Ti Ti Ti Ti Ti Ti Ti Ti Ti Ti Ti Ti Ti Ti Ti Ti Ti Ti Ti Ti Ti Ti Ti Ti Ti Ti Ti Ti Ti Ti Ti Ti Ti Ti Ti", "positions_A": "0.00 2.22 37.74; -3.84 6.65 36.94; 1.92 1.11 36.16; -3.84 6.65 34.61; 1.92 1.11 33.83; 0.00 2.22 33.05; 1.92 1.11 31.48; 0.00 2.22 30.71; 0.00 0.00 29.93; 0.00 2.22 28.36; 0.00 0.00 27.58; 1.92 1.11 26.81; 0.00 0.00 25.24; 1.92 1.12 24.47; 0.00 2.22 23.68; 1.92 1.13 22.12; 0.02 2.22 21.33; 7.67 0.00 20.60; -0.07 2.16 18.96; 3.82 6.59 18.27; 1.83 0.99 17.53; -1.92 5.54 37.74; -1.92 3.33 36.94; 0.00 4.43 36.16; -1.92 3.33 34.61; 0.00 4.43 33.83; -1.92 5.54 33.05; 0.00 4.43 31.48; -1.92 5.54 30.70; -1.92 3.33 29.93; -1.92 5.54 28.36; -1.92 3.32 27.58; 0.00 4.43 26.81; -1.92 3.33 25.24; 0.01 4.43 24.47; -1.92 5.54 23.69; 0.02 4.42 22.12; -1.92 5.54 21.38; 5.77 3.32 20.60; -1.92 5.54 19.10; -1.86 3.34 18.27; -0.06 4.57 17.53; 3.84 2.22 37.74; 0.00 6.65 36.94; 5.76 1.11 36.16; 0.00 6.65 34.61; 5.76 1.11 33.83; 3.84 2.22 33.05; 5.76 1.11 31.48; 3.84 2.22 30.71; 3.84 0.00 29.93; 3.84 2.22 28.36; 3.84 0.00 27.58; 5.76 1.11 26.80; 3.84 0.00 25.24; 5.76 1.11 24.45; 3.84 2.22 23.68; 5.76 1.11 22.11; 3.83 2.23 21.33; 3.84 0.01 20.60; 3.93 2.18 18.96; 3.80 0.04 18.27; 5.76 1.11 16.80; 1.92 5.54 37.74; 1.92 3.33 36.94; 3.84 4.43 36.16; 1.92 3.33 34.61; 3.84 4.43 33.83; 1.92 5.54 33.05; 3.84 4.43 31.48; 1.92 5.54 30.71; 1.92 3.33 29.93; 1.92 5.54 28.36; 1.92 3.33 27.59; 3.84 4.43 26.81; 1.92 3.33 25.25; 3.84 4.43 24.47; 1.92 5.54 23.68; 3.82 4.42 22.12; 1.91 5.53 21.33; 1.92 3.33 20.45; 1.91 5.63 18.96; 1.92 3.33 17.98; 3.99 4.42 17.53; 1.37 0.48 6.00; -1.92 5.54 8.18; 1.31 0.42 10.60; -1.92 5.54 13.06; 1.65 0.60 15.46; -0.82 2.38 6.00; -0.27 0.79 8.18; -0.83 2.35 10.54; -0.21 0.83 13.01; -0.82 2.42 15.06; 2.47 6.17 6.00; 3.02 4.59 8.18; 2.45 6.20 10.54; 3.10 4.65 12.78; 2.51 6.15 15.06; 4.66 4.28 6.00; 5.21 2.69 8.18; 4.74 4.25 10.60; 5.15 2.73 13.01; 4.42 4.45 15.46; 4.11 1.43 6.00; 0.82 6.49 8.18; 4.14 1.43 10.54; 0.83 6.42 13.01; 4.08 1.40 15.06; -0.27 5.22 6.00; 0.28 3.64 8.18; -0.29 5.31 10.60; 0.18 3.68 12.78; -0.30 4.93 15.46; 1.92 3.33 6.00; 2.47 1.74 8.18; 1.92 3.33 10.55; 2.48 1.64 12.78; 1.92 3.33 14.74"}, "run_times": ["structure search with the learned potential PET-MAD and D3 (119 atoms): 210 s on 16 vCPUs (Intel Xeon).", "r²SCAN+rVV10 relaxation of the stack in our DFT code (119 atoms): 293 s on 16 vCPUs (AMD EPYC).", "r²SCAN+rVV10 gating of the stack with frozen ions in our DFT code (119 atoms): 333 s on 16 vCPUs (AMD EPYC).", "r²SCAN+rVV10 gating of the stack with relaxed ions in our DFT code (119 atoms): 656 s on 32 vCPUs (AMD EPYC).", "r²SCAN+rVV10 dielectric response of the bulk crystal in our DFT code (3 atoms): 15 s on 16 vCPUs (AMD EPYC)."]}